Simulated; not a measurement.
{"formula": "PdPt8In2", "space_group": "Immm", "property": "electric field gradients and quadrupole couplings", "method": {"name": "r²SCAN", "program": "our DFT code", "known_error": "These runs use's own PAW data, which differ from the ground state's."}, "notes": ["The gradients are for atoms at rest. Vzz is the tensor's principal value of largest size. A coupling is the size of eQVzz/h, for the isotope's tabulated quadrupole moment Q (Stone, IAEA, INDC(NDS)-0833, 2021). A site's number counts its element's sites in the structure's order.", "Spin–orbit coupling is left out, which can move the gradients at and beside Pt and In. In our tests it moved some heavy elements' by next to nothing, and Bi's in Bi₂Se₃ by over half."], "caution": "Some of these results are doubtful; see the notes after them.", "values": {"sites": {"Pd": {"Vzz_1e21_V_per_m2": -1.27, "asymmetry": 0.22, "isotope": "105Pd", "quadrupole_coupling_size_MHz": 20.3, "highest_NQR_line_MHz": 6.04}, "Pt1": {"Vzz_1e21_V_per_m2": 4.29, "asymmetry": 0.3, "Vzz_axis": "along b"}, "Pt2": {"Vzz_1e21_V_per_m2": -4.51, "asymmetry": 0.28, "Vzz_axis": "along b"}, "Pt3": {"Vzz_1e21_V_per_m2": 7.37, "asymmetry": 0.22, "Vzz_axis": "at 69° to its shortest bond (to Pt)"}, "In": {"Vzz_1e21_V_per_m2": -7.36, "asymmetry": 0.03, "isotope": "115In", "quadrupole_coupling_size_MHz": 137, "highest_NQR_line_MHz": 22.9}}}, "structure": {"cell": {"a": 3.95, "b": 8.149, "c": 11.44}, "sites": [["Pd", "2a", 0, 0, 0], ["Pt", "4h", 0, 0.2594, 0.5], ["Pt", "4j", 0.5, 0, 0.1747], ["Pt", "8l", 0, 0.2483, 0.1637], ["In", "4i", 0, 0, 0.3514]], "relaxed_in": "r²SCAN", "starting_structure": "a calculated one from the Alexandria database"}, "ground_state": {"method": "r²SCAN", "program": "our DFT code", "energy_above_hull_meV_per_atom": 59, "magnetic_order": "none"}, "notes_on_the_results": {"notes": ["At Pt1, a coarser mesh of k-points changes the gradient by 7%.", "At Pt3, a coarser mesh of k-points changes the gradient by 5%.", "By Löwdin's projections in our DFT code, Pt1's d orbitals hold 9.02 electrons, and dxy + dx²−y² − (dxz + dyz)/2 − dz² is −0.08, with z along the axis of Vzz; Pt2's d orbitals hold 9.02 electrons, and dxy + dx²−y² − (dxz + dyz)/2 − dz² is +0.06, with z along the axis of Vzz; Pt3's d orbitals hold 9.02 electrons, and dxy + dx²−y² − (dxz + dyz)/2 − dz² is −0.11, with z along the axis of Vzz. These counts move charge from anions to cations, so they compare only between sites with like neighbours, and to about 0.03 electron. A positive imbalance makes Vzz more positive, but uneven p orbitals, which aren't counted, often outweigh it.", "The gradient at Pd, Pt1, Pt2 and Pt3 is what is left of large parts that cancel. In our repeats of gradients over 0.3 × 10²¹ V/m² that passed our other checks, our DFT code's and VASP's sizes differed by over a quarter at 3 of 36 sites of Pd.", "At Pd and In, a coarser mesh of k-points may change the gradient by up to a quarter, or by 0.04 × 10²¹ V/m² where it is small.", "We haven't compared a gradient at Pt1, Pt2 and Pt3 with measurement, so the known error doesn't cover it."]}, "run_times": {"this_property": ["Our DFT code, r²SCAN single point with electric field gradients (11 atoms, 1,080 k-points): 69 s on 4 vCPUs (Intel Xeon).", "Our DFT code, r²SCAN single point with electric field gradients on a coarser k-mesh as a check (11 atoms, 540 k-points): 21 s on 4 vCPUs (Intel Xeon).", "Our DFT code, r²SCAN single point (11 atoms, 540 k-points): 20 s on 16 vCPUs (Intel Xeon).", "Together these used 11 vCPU-minutes."]}}